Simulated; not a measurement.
{"material": "Si₀.₂₈₁₂₅Ge₀.₇₁₈₇₅/Si on Si(001)", "family": "junctions of silicon, germanium and tin", "design": {"substrate": "Si", "face": "001", "first": "Si0.28125Ge0.71875", "second": "Si"}, "junction": "Si₀.₂₈₁₂₅Ge₀.₇₁₈₇₅/Si on Si(001)", "substrate": "Si", "face": "001", "method": "VASP. Each layer is strained to the substrate's lattice and relaxed in r²SCAN+rVV10. Its band edges are HSE06's, plus the shift that spin–orbit coupling gives the valence edge in r²SCAN. A superlattice of the two, relaxed in r²SCAN, lines them up. An alloy's conduction edge is the centre of its lowest unfolded valley. Its valence edge comes from the centre of its cell's three top levels, split again by the standard three-band formula, with its parents' calculated splitting under this strain and the cell's own strength of spin–orbit coupling.", "check_against_measurements": {"summary": "Against 19 measured junctions on (001), the barrier for holes missed by 0.10 eV on average, which passed narrowly. Most were measured by only one laboratory each, 17 have pure silicon as one side, and only three differ in tin, by up to 10%. The four barriers for electrons all join silicon to alloys with at most 35% germanium, so those in germanium-rich or tin alloys are unchecked, as are junctions of germanium with its tin alloys, the (110) face and the gaps.", "properties": {"barrier for holes": {"bar": "met", "least_change_taken_as_resolved": "0.2 eV"}, "barrier for electrons": {"bar": "missed, with only four measured junctions against the six needed, though those were 0.05 eV off on average", "least_change_taken_as_resolved": "0.2 eV"}}}, "limits": "The atoms are at rest and the interfaces abrupt. Each layer is taken as coherent and uniform, whether or not it could be grown so. This method's gaps are mostly too small, by up to about 0.3 eV in cubic III–V compounds, 0.5 in cubic II–VI ones and 0.9 in ZnO, so it can close a narrow gap that is really open. Against the centre of the top levels in cells of 256 atoms, in r²SCAN without spin–orbit coupling, an alloy's valence edge was mostly within 0.04 eV, but up to 0.12 too low in alloys of very unlike anions, whose highest, partly localised level lay up to 0.18 above it. The small cell also mixes the valleys, so the conduction edge can lie 0.3 eV above the cell's lowest level, and is then uncertain by about 0.1.", "definition": "A barrier is the step in energy that a carrier meets in passing from the first layer into the second, as the mean of the superlattice's two interfaces. For electrons it is the second layer's conduction edge less the first's, and for holes the first layer's valence edge less the second's.", "barriers_eV": {"HSE06": {"electrons": -0.26, "holes": 0.692}, "HSE06 with spin–orbit coupling": {"electrons": -0.26, "holes": 0.753}}, "alignment_as_calculated": "of type II, with electrons in the second layer and holes in the first, whose edges lie 0.37 eV apart", "first_layer": {"material": "Si0.28125Ge0.71875", "cell": "one special quasirandom structure of 32 atoms", "unstrained_a_by_Vegards_law_A": 5.589, "mean_strain_in_plane_percent": -2.81, "strain_along_growth_axis_percent": 1.82, "mean_tensile_stress_in_plane_GPa": -4.6, "mean_bond_lengths_A": {"Ge–Ge": 2.412, "Si–Ge": 2.372, "Si–Si": 2.338}, "band_gap_eV": {"HSE06": 0.706, "HSE06 with spin–orbit coupling": 0.63}, "HSE06_valleys_above_conduction_edge_eV": {"Δ": [0.0, 0.0, 0.41], "X": [0.17, 0.14, 0.51], "L": [0.4, 0.41, 0.38, 0.4], "Γ": [1.32]}, "splitting_of_top_two_valence_bands_from_its_parents_under_this_strain_eV": 0.122, "small_cells_own_highest_level_above_the_valence_edge_eV": -0.002, "structure_before_relaxing": {"cell_A": [[7.682, 0.0, 0.0], [0.0, 7.682, 0.0], [0.0, 0.0, 11.481]], "symbols": ["Si", "Si", "Si", "Ge", "Ge", "Si", "Ge", "Ge", "Ge", "Ge", "Ge", "Si", "Ge", "Ge", "Ge", "Si", "Ge", "Si", "Ge", "Ge", "Ge", "Ge", "Ge", "Ge", "Si", "Ge", "Ge", "Ge", "Ge", "Ge", "Ge", "Si"], "positions_A": [[0.0, 0.0, 0.718], [1.92, 0.0, 2.153], [1.92, 1.92, 3.588], [0.0, 1.92, 5.023], [0.0, 0.0, 6.458], [1.92, 0.0, 7.893], [1.92, 1.92, 9.329], [0.0, 1.92, 10.764], [0.0, 3.841, 0.718], [1.92, 3.841, 2.153], [1.92, 5.762, 3.588], [0.0, 5.762, 5.023], [0.0, 3.841, 6.458], [1.92, 3.841, 7.893], [1.92, 5.762, 9.329], [0.0, 5.762, 10.764], [3.841, 0.0, 0.718], [5.762, 0.0, 2.153], [5.762, 1.92, 3.588], [3.841, 1.92, 5.023], [3.841, 0.0, 6.458], [5.762, 0.0, 7.893], [5.762, 1.92, 9.329], [3.841, 1.92, 10.764], [3.841, 3.841, 0.718], [5.762, 3.841, 2.153], [5.762, 5.762, 3.588], [3.841, 5.762, 5.023], [3.841, 3.841, 6.458], [5.762, 3.841, 7.893], [5.762, 5.762, 9.329], [3.841, 5.762, 10.764]]}, "structure_after_relaxing": {"cell_A": [[7.682, 0.0, 0.0], [0.0, 7.682, 0.0], [0.0, 0.0, 11.381]], "symbols": ["Si", "Si", "Si", "Ge", "Ge", "Si", "Ge", "Ge", "Ge", "Ge", "Ge", "Si", "Ge", "Ge", "Ge", "Si", "Ge", "Si", "Ge", "Ge", "Ge", "Ge", "Ge", "Ge", "Si", "Ge", "Ge", "Ge", "Ge", "Ge", "Ge", "Si"], "positions_A": [[0.006, -0.025, 0.741], [1.894, 0.012, 2.13], [1.919, 1.895, 3.512], [0.029, 1.912, 4.943], [0.029, -0.026, 6.401], [1.918, -0.013, 7.836], [1.916, 1.889, 9.237], [0.005, 1.88, 10.7], [0.009, 3.863, 0.689], [1.943, 3.827, 2.13], [1.894, 5.788, 3.547], [0.004, 5.77, 4.968], [0.004, 3.867, 6.366], [1.911, 3.853, 7.837], [1.92, 5.793, 9.287], [0.009, 5.797, 10.702], [3.837, -0.027, 0.746], [5.789, -0.012, 2.106], [5.762, 1.891, 3.513], [3.811, 1.905, 4.942], [3.81, 0.001, 6.424], [5.762, -0.009, 7.831], [5.766, 1.917, 9.26], [3.836, 1.935, 10.699], [3.831, 3.869, 0.696], [5.739, 3.854, 2.104], [5.789, 5.793, 3.551], [3.838, 5.776, 4.968], [3.838, 3.839, 6.391], [5.771, 3.851, 7.832], [5.762, 5.767, 9.312], [3.831, 5.751, 10.702]]}}, "second_layer": {"material": "Si", "cell": "four atoms", "unstrained_a_by_Vegards_law_A": 5.432, "mean_strain_in_plane_percent": 0.0, "strain_along_growth_axis_percent": 0.0, "mean_tensile_stress_in_plane_GPa": 0.0, "mean_bond_lengths_A": {"Si–Si": 2.352}, "band_gap_eV": {"HSE06": 1.138, "HSE06 with spin–orbit coupling": 1.123}, "HSE06_valleys_above_conduction_edge_eV": {"Δ": [-0.0, -0.0, 0.0], "X": [0.15, 0.15, 0.15], "L": [1.1, 1.1, 1.1, 1.1], "Γ": [2.18]}, "r2SCAN_splitting_of_top_two_valence_bands_eV": 0.0, "structure_before_relaxing": {"cell_A": [[3.841, 0.0, 0.0], [0.0, 3.841, 0.0], [0.0, 0.0, 5.432]], "symbols": ["Si", "Si", "Si", "Si"], "positions_A": [[0.0, 0.0, 0.679], [1.92, 0.0, 2.037], [1.92, 1.92, 3.395], [0.0, 1.92, 4.753]]}, "structure_after_relaxing": {"cell_A": [[3.841, 0.0, 0.0], [0.0, 3.841, 0.0], [0.0, 0.0, 5.432]], "symbols": ["Si", "Si", "Si", "Si"], "positions_A": [[0.0, 0.0, 0.679], [1.92, 0.0, 2.037], [1.92, 1.92, 3.395], [0.0, 1.92, 4.753]]}}, "superlattice_before_relaxing": {"cell_A": [[7.682, 0.0, 0.0], [0.0, 7.682, 0.0], [0.0, 0.0, 33.368]], "symbols": ["Si", "Si", "Si", "Ge", "Ge", "Si", "Ge", "Ge", "Ge", "Ge", "Ge", "Si", "Ge", "Ge", "Ge", "Si", "Ge", "Si", "Ge", "Ge", "Ge", "Ge", "Ge", "Ge", "Si", "Ge", "Ge", "Ge", "Ge", "Ge", "Ge", "Si", "Si", "Si", "Si", "Ge", "Ge", "Ge", "Ge", "Si", "Ge", "Si", "Ge", "Ge", "Si", "Ge", "Ge", "Ge", "Si", "Si", "Si", "Si", "Si", "Si", "Si", "Si", "Si", "Si", "Si", "Si", "Si", "Si", "Si", "Si", "Si", "Si", "Si", "Si", "Si", "Si", "Si", "Si", "Si", "Si", "Si", "Si", "Si", "Si", "Si", "Si", "Si", "Si", "Si", "Si", "Si", "Si", "Si", "Si", "Si", "Si", "Si", "Si", "Si", "Si", "Si", "Si"], "positions_A": [[0.006, 7.657, 0.741], [1.894, 0.012, 2.13], [1.919, 1.895, 3.512], [0.029, 1.912, 4.943], [0.029, 7.656, 6.401], [1.918, 7.669, 7.836], [1.916, 1.889, 9.237], [0.005, 1.88, 10.7], [0.009, 3.863, 0.689], [1.943, 3.827, 2.13], [1.894, 5.788, 3.547], [0.004, 5.77, 4.968], [0.004, 3.867, 6.366], [1.911, 3.853, 7.837], [1.92, 5.793, 9.287], [0.009, 5.797, 10.702], [3.837, 7.655, 0.746], [5.789, 7.67, 2.106], [5.762, 1.891, 3.513], [3.811, 1.905, 4.942], [3.81, 0.001, 6.424], [5.762, 7.673, 7.831], [5.766, 1.917, 9.26], [3.836, 1.935, 10.699], [3.831, 3.869, 0.696], [5.739, 3.854, 2.104], [5.789, 5.793, 3.551], [3.838, 5.776, 4.968], [3.838, 3.839, 6.391], [5.771, 3.851, 7.832], [5.762, 5.767, 9.312], [3.831, 5.751, 10.702], [0.006, 7.657, 12.122], [1.894, 0.012, 13.511], [1.919, 1.895, 14.893], [0.029, 1.912, 16.324], [0.009, 3.863, 12.07], [1.943, 3.827, 13.511], [1.894, 5.788, 14.928], [0.004, 5.77, 16.349], [3.837, 7.655, 12.127], [5.789, 7.67, 13.488], [5.762, 1.891, 14.895], [3.811, 1.905, 16.324], [3.831, 3.869, 12.077], [5.739, 3.854, 13.485], [5.789, 5.793, 14.932], [3.838, 5.776, 16.349], [0.0, 0.0, 17.751], [1.92, 0.0, 19.109], [1.92, 1.92, 20.467], [0.0, 1.92, 21.825], [0.0, 0.0, 23.183], [1.92, 0.0, 24.541], [1.92, 1.92, 25.899], [0.0, 1.92, 27.257], [0.0, 0.0, 28.615], [1.92, 0.0, 29.973], [1.92, 1.92, 31.331], [0.0, 1.92, 32.689], [0.0, 3.841, 17.751], [1.92, 3.841, 19.109], [1.92, 5.762, 20.467], [0.0, 5.762, 21.825], [0.0, 3.841, 23.183], [1.92, 3.841, 24.541], [1.92, 5.762, 25.899], [0.0, 5.762, 27.257], [0.0, 3.841, 28.615], [1.92, 3.841, 29.973], [1.92, 5.762, 31.331], [0.0, 5.762, 32.689], [3.841, 0.0, 17.751], [5.762, 0.0, 19.109], [5.762, 1.92, 20.467], [3.841, 1.92, 21.825], [3.841, 0.0, 23.183], [5.762, 0.0, 24.541], [5.762, 1.92, 25.899], [3.841, 1.92, 27.257], [3.841, 0.0, 28.615], [5.762, 0.0, 29.973], [5.762, 1.92, 31.331], [3.841, 1.92, 32.689], [3.841, 3.841, 17.751], [5.762, 3.841, 19.109], [5.762, 5.762, 20.467], [3.841, 5.762, 21.825], [3.841, 3.841, 23.183], [5.762, 3.841, 24.541], [5.762, 5.762, 25.899], [3.841, 5.762, 27.257], [3.841, 3.841, 28.615], [5.762, 3.841, 29.973], [5.762, 5.762, 31.331], [3.841, 5.762, 32.689]]}, "superlattice_after_relaxing": {"cell_A": [[7.682, 0.0, 0.0], [0.0, 7.682, 0.0], [0.0, 0.0, 33.368]], "symbols": ["Si", "Si", "Si", "Ge", "Ge", "Si", "Ge", "Ge", "Ge", "Ge", "Ge", "Si", "Ge", "Ge", "Ge", "Si", "Ge", "Si", "Ge", "Ge", "Ge", "Ge", "Ge", "Ge", "Si", "Ge", "Ge", "Ge", "Ge", "Ge", "Ge", "Si", "Si", "Si", "Si", "Ge", "Ge", "Ge", "Ge", "Si", "Ge", "Si", "Ge", "Ge", "Si", "Ge", "Ge", "Ge", "Si", "Si", "Si", "Si", "Si", "Si", "Si", "Si", "Si", "Si", "Si", "Si", "Si", "Si", "Si", "Si", "Si", "Si", "Si", "Si", "Si", "Si", "Si", "Si", "Si", "Si", "Si", "Si", "Si", "Si", "Si", "Si", "Si", "Si", "Si", "Si", "Si", "Si", "Si", "Si", "Si", "Si", "Si", "Si", "Si", "Si", "Si", "Si"], "positions_A": [[0.005, 7.687, 0.713], [1.891, 0.021, 2.11], [1.919, 1.894, 3.505], [0.03, 1.911, 4.94], [0.031, 7.653, 6.398], [1.919, 7.667, 7.835], [1.916, 1.887, 9.238], [0.006, 1.878, 10.707], [0.004, 3.838, 0.67], [1.943, 3.819, 2.111], [1.893, 5.789, 3.525], [0.005, 5.771, 4.955], [0.004, 3.869, 6.361], [1.912, 3.854, 7.837], [1.92, 5.794, 9.29], [0.01, 5.797, 10.709], [3.837, 7.68, 0.725], [5.792, 7.678, 2.088], [5.762, 1.888, 3.511], [3.81, 1.903, 4.939], [3.809, -0.003, 6.42], [5.762, 7.671, 7.831], [5.766, 1.916, 9.264], [3.834, 1.933, 10.705], [3.837, 3.843, 0.679], [5.738, 3.846, 2.096], [5.791, 5.795, 3.533], [3.838, 5.775, 4.954], [3.838, 3.841, 6.386], [5.771, 3.851, 7.832], [5.761, 5.766, 9.317], [3.83, 5.751, 10.709], [0.005, 7.655, 12.134], [1.893, 0.01, 13.529], [1.92, 1.895, 14.911], [0.026, 1.918, 16.344], [0.011, 3.864, 12.079], [1.943, 3.828, 13.527], [1.893, 5.787, 14.955], [0.0, 5.763, 16.382], [3.837, 7.653, 12.14], [5.79, 7.667, 13.505], [5.761, 1.896, 14.905], [3.815, 1.906, 16.345], [3.829, 3.868, 12.085], [5.738, 3.856, 13.492], [5.79, 5.786, 14.95], [3.842, 5.773, 16.382], [0.004, -0.016, 17.745], [1.914, -0.001, 19.114], [1.917, 1.923, 20.465], [0.0, 1.922, 21.826], [-0.001, -0.0, 23.181], [1.921, 0.0, 24.539], [1.921, 1.922, 25.898], [-0.001, 1.921, 27.257], [-0.001, 0.0, 28.614], [1.924, 0.003, 29.966], [1.923, 1.915, 31.332], [-0.0, 1.89, 32.678], [0.004, 3.857, 17.739], [1.918, 3.843, 19.103], [1.92, 5.759, 20.467], [-0.002, 5.76, 21.823], [-0.001, 3.842, 23.183], [1.921, 3.842, 24.539], [1.921, 5.762, 25.898], [-0.0, 5.762, 27.256], [-0.0, 3.842, 28.616], [1.919, 3.84, 29.977], [1.921, 5.769, 31.326], [0.006, 5.795, 32.685], [3.837, 0.007, 17.776], [5.768, 0.004, 19.106], [5.765, 1.923, 20.464], [3.841, 1.922, 21.82], [3.842, 0.001, 23.179], [5.761, 0.001, 24.54], [5.762, 1.922, 25.898], [3.842, 1.923, 27.257], [3.842, -0.0, 28.609], [5.758, 0.001, 29.97], [5.759, 1.915, 31.333], [3.841, 1.934, 32.69], [3.837, 3.833, 17.75], [5.764, 3.837, 19.094], [5.762, 5.759, 20.458], [3.843, 5.761, 21.821], [3.842, 3.841, 23.18], [5.761, 3.841, 24.54], [5.761, 5.762, 25.898], [3.841, 5.76, 27.255], [3.842, 3.843, 28.619], [5.764, 3.842, 29.98], [5.761, 5.768, 31.336], [3.835, 5.748, 32.688]]}, "run_times": ["r²SCAN+rVV10 relaxation of a strained layer in VASP, 2 runs (4 to 32 atoms): 43 to 1,922 s each on 16 vCPUs (AMD EPYC).", "r²SCAN and HSE06 levels of a strained layer in VASP, 2 runs (4 to 32 atoms): 32 to 4,224 s each on 16 vCPUs (AMD EPYC, Intel Xeon).", "r²SCAN levels of a strained layer, without and with spin–orbit coupling, in VASP, 2 runs (4 to 32 atoms): 29 to 756 s each on 16 vCPUs (Intel Xeon).", "r²SCAN relaxation of the superlattice in VASP (96 atoms): 470 s on 60 vCPUs (AMD EPYC)."]}